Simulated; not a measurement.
{"formula": "Ti4NbPt5", "space_group": "P4/mmm", "property": "optical response and colour of a metal", "method": {"name": "r²SCAN", "program": "dft", "known_error": "In our tests on 21 metals, its reflectance near 633 nm missed the measured one by 4 percentage points in the median, but by 19 to 28 in copper, TiN and AuAl₂, and in an earlier test by 38 in VN."}, "notes": ["The spectrum is that of independent particles, without local fields or spin–orbit coupling. The free electrons' damping isn't calculated, but taken as 0.1 eV. The transitions between bands are smeared by 0.1 eV, and their lifetimes, which would smooth peaks and dips, are left out.", "A reflectance is a flat surface's at normal incidence, and the colour is that of its mirror reflection in daylight. They and ε are means over polarisations. The film is free-standing and has that mean ε, and the sunlight is AM1.5G. The sphere is far smaller than the wavelength, and a value for a range is a mean over photon energy.", "These are the figures of the magnetic order that is given, and can change much with that order. The plasma energy and colour can be far off if the moments are false.", "The lowest plasmon is taken as the first energy at which ε₁ rises through zero with an ε₂ under 2, or under 5 if that zero is sharp. The strongest peak of energy loss can lie far higher. Over 8 eV ε₁ often grazes zero, so the plasmon can be many eV wide, and another zero could have counted. Its energy hasn't been tested against measurement.", "The remaining notes are on the crystal's structure and ground state.", "r²SCAN can give a metal moments that are too large, or that the real one lacks, and can choose the wrong order."], "caution": "The crystal's structure or ground state is in some doubt; see the notes after the results.", "values": {"unscreened_plasma_energy_of_free_electrons_eV": 5.29, "least_unscreened_plasma_energy_over_polarisations_eV": 4.99, "polarisation_of_plasmon_and_onset": "none, as they are those of the mean ε", "lowest_plasmon_eV": 12.54, "interband_onset_eV": null, "reflectance_percent": {"450 nm": 50, "550 nm": 57, "633 nm": 61, "650 nm": 62}, "permittivity_at_633_nm": {"ε1": -7.4, "ε2": 26}, "interband_ε2": {"0.5 eV": 26, "0.75 eV": 18, "1 eV": 28, "1.25 eV": 39, "1.5 eV": 40, "2 eV": 24, "3 eV": 16, "5 eV": 12}, "plasmonic_quality_−ε1/ε2_at_633_nm": 0.29, "colour_CIELAB": {"L*": 80, "a*": 0, "b*": 7, "C*": 7}, "sunlight_absorbed_by_an_opaque_piece_percent": 38, "daylight_through_a_10_nm_film_percent": 21, "width_of_hyperbolic_range_eV": 0.0, "absorption_of_a_small_sphere_in_water_um2_per_um3": {"400 to 700 nm": 14, "700 to 1350 nm": 4.4}, "mean_interband_ε2_from_800_to_2500_nm": 30}, "structure": {"cell": {"a": 2.812, "c": 19.628}, "sites": [["Ti", "2g", 0, 0, 0.2032], ["Ti", "2g", 0, 0, 0.4011], ["Nb", "1a", 0, 0, 0], ["Pt", "1d", 0.5, 0.5, 0.5], ["Pt", "2h", 0.5, 0.5, 0.1046], ["Pt", "2h", 0.5, 0.5, 0.3026]], "relaxed_in": "r²SCAN", "starting_structure": "a calculated one from the Alexandria database"}, "ground_state": {"method": "r²SCAN", "program": "dft", "energy_above_hull_meV_per_atom": 14, "magnetic_order": "antiferromagnetic", "kind_of_order_is_decided_in_this_method": false}, "notes_on_the_results": {"notes": ["The free electrons' plasma energy is 5.29 eV (5.4 across c and 5.0 along c). The mean ε₁ first rises through zero at 0.91 eV, but with an ε₂ of 28 that is too damped to count as a plasmon. The lowest zero that is sharp, or has little loss, is the plasmon at 12.54 eV.", "Up to 8 eV, the mean ε₂ of the transitions between bands has a local peak of 41 at 1.4 eV. It is already over 1 at 0.3 eV, the lowest energy that is looked at, so no onset is given. A clear window, in which it stays under 1 just above the plasmon, is looked for only where the plasmon lies under 5 eV.", "At 633 nm, by axis, ε is −11 + 31i across c and 0.87 + 15i along c. Depending on the polarisation, it reflects 68% across c and 48% along c, a contrast of 20 points.", "The absorption of a small sphere of it in water has no strong, clear peak between 0.5 and 5 eV, but rises to 47 μm² per μm³ by 5 eV. The sphere's plasmon needs ε₁ near −3.5 and a small ε₂.", "From 1.89 eV to 4.98 eV, ε₁ is negative for one polarisation and positive for another, and that is the widest of several such stretches. But to count as hyperbolic it has to be larger in size than ε₂ in both, and no such range is 0.05 eV wide. Within that stretch it comes nearest at 4.59 eV, where ε is −4.9 + 11i across c and 7.1 + 16i along c.", "The remaining notes are on the crystal's structure and ground state.", "The magnetic order is undecided, since the lowest states are too close to rank with confidence."]}, "run_times": {"this_property": ["r²SCAN single point with independent-particle optics (10 atoms, 1,024 k-points, 512-point k-mesh for the optics, 176 bands, k·p interpolation between the k-points, spin-polarised): 2.8 min on 16 vCPUs (AMD EPYC)."]}}